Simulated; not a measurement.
{"material": "amorphous Si₀.₉Be₀.₁O₁.₉ on GaN", "family": "amorphous insulators on GaN and silicon carbide", "design": {"channel": "GaN", "host": "Si", "guest": "Be", "share": 0.1, "nitrogen": 0}, "what": "one cell of amorphous Si₀.₉Be₀.₁O₁.₉", "formula": "Be4O76Si36", "method": "Quenched from the melt with the learned potential PET-MAD, which also gave the vibrations, and relaxed with its cell in r²SCAN (our DFT code). The gap with vibrations is from one snapshot, so its difference from the gap at rest is noisy. A gap is at Γ. It passes over one filled level for every 20 anions, and up to as many empty ones that are spread over fewer than ten atoms. The optical permittivity is from r²SCAN in VASP.", "check_against_measurements": {"summary": "Barriers for holes were compared with 18 photoemission values from three groups, mostly of simple oxides on GaN. A change of insulator within one group's values was 0.63 eV off, against 1.03 eV for predicting no change, but among the metal oxides alone it was hardly better than predicting no change. Barriers for electrons failed the same check (1.6 eV off, no better than no change), and oxynitrides, the interface's own dipole and the other properties are unchecked.", "properties": {"barrier for holes": {"bar": "missed, with an error in a change of 0.63 eV, where 0.5 was allowed and predicting no change gives 1.03", "least_change_taken_as_resolved": "0.65 eV"}}, "failed": {"barrier for electrons": "an error in a change of 1.63 eV, against a bar of 0.50 and 1.60 for predicting no change"}}, "caveats": ["The hybrid's gaps of these glasses can miss those of real films by about 2 eV either way. Silica's is 9.9 eV against a measured 8.9 (Afanas'ev and Stesmans, 2000), and MgO's barriers on GaN are 2.3 eV for holes and 0.1 for electrons, against a measured 1.2 and 2.8 (Supardan and colleagues, 2019)."], "caution": "Some of these results are doubtful; see the notes after them.", "quench_ps": 13.8, "partly_crystallised": false, "density_g_cm3": 2.254, "optical_permittivity_zz": 2.181, "gap_ev": {"r2scan": 5.19, "hse06": 6.322, "dielectric_dependent_pbe0": 9.274, "dielectric_dependent_pbe0_with_vibrations": 9.074}, "cations": {"Be": {"anions_around": 3.0, "median_bond_angstrom": 1.572}, "Si": {"anions_around": 4.0, "median_bond_angstrom": 1.617}}, "largest_force_left_ev_angstrom": 0.021, "structure_from_learned_potential": {"lattice_angstrom": [[11.837, 0.0, 0.0], [0.0, 11.837, 0.0], [0.0, 0.0, 11.837]], "sites_fractional": [["O", 0.9382, 0.2638, 0.105], ["O", 0.2835, 0.2468, 0.5191], ["O", 0.3599, 0.8744, 0.3287], ["O", 0.316, 0.8471, 0.0298], ["O", 0.7185, 0.4698, 0.336], ["O", 0.6237, 0.3911, 0.519], ["O", 0.9343, 0.7901, 0.8646], ["Si", 0.1595, 0.5484, 0.7329], ["O", 0.5038, 0.5211, 0.3888], ["O", 0.5022, 0.7421, 0.4389], ["O", 0.6457, 0.3382, 0.7258], ["O", 0.3498, 0.8215, 0.5772], ["O", 0.4414, 0.0887, 0.8945], ["O", 0.3681, 0.787, 0.8106], ["Si", 0.9517, 0.6786, 0.7902], ["O", 0.2909, 0.5398, 0.774], ["Si", 0.4107, 0.8535, 0.6976], ["Si", 0.4109, 0.7985, 0.9427], ["O", 0.0869, 0.5786, 0.4234], ["O", 0.8527, 0.6169, 0.4464], ["O", 0.1037, 0.857, 0.9841], ["Si", 0.3761, 0.2595, 0.6214], ["Si", 0.2417, 0.3362, 0.4208], ["Si", 0.7895, 0.5482, 0.946], ["Si", 0.4146, 0.8454, 0.4581], ["O", 0.6825, 0.156, 0.1959], ["Si", 0.1902, 0.8339, 0.0836], ["O", 0.8538, 0.0434, 0.4646], ["O", 0.7227, 0.8334, 0.1478], ["Si", 0.9765, 0.8929, 0.9447], ["Si", 0.0662, 0.3275, 0.8214], ["Si", 0.2222, 0.3713, 0.0295], ["O", 0.3119, 0.3033, 0.31], ["O", 0.2218, 0.0471, 0.8534], ["O", 0.0808, 0.6316, 0.8058], ["O", 0.1595, 0.5123, 0.2383], ["Be", 0.8358, 0.8951, 0.1594], ["O", 0.2647, 0.0736, 0.3157], ["O", 0.4997, 0.4762, 0.0698], ["O", 0.7554, 0.2557, 0.9958], ["Si", 0.7285, 0.0831, 0.5024], ["O", 0.9288, 0.7074, 0.6554], ["Si", 0.592, 0.4226, 0.8176], ["O", 0.1725, 0.707, 0.1316], ["O", 0.7996, 0.6402, 0.2278], ["Be", 0.9173, 0.6974, 0.5161], ["O", 0.449, 0.676, 0.9877], ["O", 0.9028, 0.9245, 0.0506], ["O", 0.5455, 0.8361, 0.6809], ["Si", 0.5555, 0.0113, 0.9075], ["Si", 0.2316, 0.5866, 0.151], ["Si", 0.5935, 0.1784, 0.2964], ["Be", 0.8715, 0.8275, 0.63], ["O", 0.937, 0.4764, 0.2951], ["O", 0.1495, 0.3072, 0.1258], ["O", 0.4577, 0.1162, 0.2796], ["O", 0.3919, 0.3888, 0.6556], ["Si", 0.4042, 0.5159, 0.6994], ["O", 0.6878, 0.4743, 0.8951], ["O", 0.0741, 0.1971, 0.7791], ["Si", 0.3422, 0.0805, 0.8003], ["Si", 0.3875, 0.0087, 0.3451], ["O", 0.345, 0.3145, 0.0405], ["O", 0.3077, 0.6543, 0.4224], ["O", 0.6283, 0.0064, 0.7926], ["O", 0.062, 0.9757, 0.3873], ["Si", 0.8266, 0.5552, 0.3298], ["Si", 0.2093, 0.5795, 0.484], ["O", 0.1688, 0.3454, 0.9088], ["O", 0.3633, 0.6078, 0.1834], ["O", 0.504, 0.2174, 0.5901], ["O", 0.0868, 0.136, 0.999], ["O", 0.4477, 0.9842, 0.4656], ["Si", 0.6602, 0.1857, 0.0635], ["O", 0.9155, 0.8366, 0.5004], ["Si", 0.1321, 0.0159, 0.2778], ["O", 0.547, 0.2597, 0.0832], ["Si", 0.712, 0.7017, 0.1412], ["O", 0.5826, 0.6573, 0.1681], ["O", 0.6453, 0.1081, 0.397], ["Si", 0.4732, 0.3532, 0.0198], ["O", 0.3813, 0.9852, 0.7121], ["O", 0.1747, 0.6092, 0.611], ["O", 0.9445, 0.332, 0.8859], ["O", 0.3278, 0.1955, 0.7303], ["O", 0.6335, 0.0688, 0.0017], ["Si", 0.6554, 0.9203, 0.6889], ["O", 0.5041, 0.3456, 0.8882], ["O", 0.2708, 0.4574, 0.4761], ["Si", 0.6033, 0.4249, 0.3893], ["O", 0.4277, 0.5956, 0.5914], ["Si", 0.8724, 0.3278, 0.0036], ["O", 0.9992, 0.9975, 0.8543], ["O", 0.5187, 0.528, 0.771], ["O", 0.7298, 0.2002, 0.5747], ["O", 0.7446, 0.6548, 0.0146], ["O", 0.7734, 0.8591, 0.6993], ["Si", 0.4755, 0.6063, 0.1031], ["Si", 0.6255, 0.284, 0.6032], ["Si", 0.0938, 0.0936, 0.8686], ["Si", 0.9242, 0.9393, 0.4031], ["O", 0.8513, 0.4596, 0.0325], ["Be", 0.3366, 0.1886, 0.2773], ["O", 0.8818, 0.9126, 0.2808], ["O", 0.23, 0.507, 0.039], ["O", 0.5654, 0.309, 0.3223], ["O", 0.8677, 0.5828, 0.8393], ["O", 0.6606, 0.9896, 0.5717], ["O", 0.0927, 0.4251, 0.7269], ["Si", 0.4398, 0.6199, 0.4576], ["Si", 0.0666, 0.476, 0.3317], ["O", 0.1691, 0.9218, 0.188], ["O", 0.108, 0.3542, 0.3856], ["Si", 0.06, 0.2048, 0.1124], ["O", 0.5164, 0.8854, 0.9437], ["O", 0.0723, 0.1236, 0.2209]]}, "structure_after_r2scan": {"lattice_angstrom": [[11.695, -0.016, 0.34], [-0.016, 11.898, 0.07], [0.34, 0.07, 11.989]], "sites_fractional": [["O", 0.9218, 0.2572, 0.1054], ["O", 0.2843, 0.2469, 0.5195], ["O", 0.3552, 0.8729, 0.3377], ["O", 0.3151, 0.8359, 0.0287], ["O", 0.7244, 0.4641, 0.3346], ["O", 0.6229, 0.3942, 0.52], ["O", 0.937, 0.7961, 0.8577], ["Si", 0.1626, 0.5496, 0.733], ["O", 0.5079, 0.5208, 0.3863], ["O", 0.5073, 0.7445, 0.4357], ["O", 0.6448, 0.3318, 0.7233], ["O", 0.3559, 0.8179, 0.5847], ["O", 0.4428, 0.092, 0.889], ["O", 0.3731, 0.7811, 0.8138], ["Si", 0.9535, 0.6827, 0.7877], ["O", 0.293, 0.5425, 0.7727], ["Si", 0.4162, 0.8496, 0.7008], ["Si", 0.416, 0.7938, 0.9413], ["O", 0.0863, 0.576, 0.4318], ["O", 0.8483, 0.6177, 0.4431], ["O", 0.1023, 0.8475, 0.984], ["Si", 0.3745, 0.2591, 0.6186], ["Si", 0.2416, 0.3346, 0.4224], ["Si", 0.7847, 0.5466, 0.9452], ["Si", 0.4157, 0.8446, 0.4611], ["O", 0.6773, 0.1579, 0.1889], ["Si", 0.1856, 0.8326, 0.0833], ["O", 0.8557, 0.0385, 0.4597], ["O", 0.7196, 0.8274, 0.1564], ["Si", 0.9777, 0.8901, 0.9452], ["Si", 0.0712, 0.3303, 0.8264], ["Si", 0.2108, 0.3854, 0.0321], ["O", 0.3102, 0.2994, 0.3091], ["O", 0.2251, 0.0453, 0.8614], ["O", 0.0827, 0.636, 0.8031], ["O", 0.1689, 0.5119, 0.2488], ["Be", 0.834, 0.888, 0.1636], ["O", 0.2643, 0.0717, 0.311], ["O", 0.5037, 0.4759, 0.072], ["O", 0.7453, 0.2578, 0.9906], ["Si", 0.7293, 0.0835, 0.4971], ["O", 0.9315, 0.706, 0.6534], ["Si", 0.5932, 0.4203, 0.8142], ["O", 0.1624, 0.7126, 0.1469], ["O", 0.8018, 0.6359, 0.2249], ["Be", 0.916, 0.6929, 0.5122], ["O", 0.4647, 0.6758, 0.9857], ["O", 0.8994, 0.9171, 0.0521], ["O", 0.5535, 0.8343, 0.6834], ["Si", 0.5555, 0.0138, 0.9039], ["Si", 0.2264, 0.5932, 0.1543], ["Si", 0.5953, 0.1772, 0.2988], ["Be", 0.8783, 0.8251, 0.6245], ["O", 0.9433, 0.4789, 0.2975], ["O", 0.1275, 0.323, 0.1257], ["O", 0.46, 0.115, 0.2854], ["O", 0.3863, 0.3875, 0.6528], ["Si", 0.4071, 0.513, 0.6943], ["O", 0.6875, 0.476, 0.8862], ["O", 0.0851, 0.2005, 0.788], ["Si", 0.3456, 0.0785, 0.7992], ["Si", 0.3844, 0.0065, 0.3483], ["O", 0.3342, 0.3304, 0.0475], ["O", 0.3127, 0.6546, 0.4237], ["O", 0.6336, 0.0093, 0.7894], ["O", 0.0626, 0.9721, 0.38], ["Si", 0.8287, 0.5552, 0.3286], ["Si", 0.2115, 0.5768, 0.4836], ["O", 0.1697, 0.3569, 0.911], ["O", 0.3594, 0.6131, 0.1766], ["O", 0.5051, 0.2179, 0.5861], ["O", 0.0894, 0.1434, 0.0046], ["O", 0.445, 0.9839, 0.465], ["Si", 0.6489, 0.1854, 0.0607], ["O", 0.9191, 0.8303, 0.4947], ["Si", 0.1319, 0.0201, 0.2703], ["O", 0.5317, 0.2558, 0.0843], ["Si", 0.7114, 0.6966, 0.1448], ["O", 0.5799, 0.6522, 0.1737], ["O", 0.6525, 0.1054, 0.3913], ["Si", 0.4675, 0.3567, 0.0235], ["O", 0.3863, 0.9805, 0.7155], ["O", 0.1798, 0.6064, 0.6105], ["O", 0.945, 0.3314, 0.8901], ["O", 0.3269, 0.1903, 0.7269], ["O", 0.6264, 0.0695, 0.9997], ["Si", 0.6599, 0.9235, 0.6866], ["O", 0.5021, 0.3485, 0.8926], ["O", 0.2734, 0.4558, 0.4711], ["Si", 0.6051, 0.4229, 0.3907], ["O", 0.4336, 0.5933, 0.587], ["Si", 0.8641, 0.3256, 0.0048], ["O", 0.0032, 0.002, 0.8652], ["O", 0.5217, 0.5212, 0.761], ["O", 0.7318, 0.202, 0.5634], ["O", 0.7407, 0.6517, 0.0169], ["O", 0.7814, 0.8679, 0.6932], ["Si", 0.4789, 0.6062, 0.1018], ["Si", 0.6266, 0.2845, 0.6002], ["Si", 0.0981, 0.0974, 0.8776], ["Si", 0.9245, 0.9334, 0.3983], ["O", 0.8398, 0.4566, 0.0314], ["Be", 0.34, 0.1865, 0.2778], ["O", 0.8828, 0.9057, 0.2798], ["O", 0.2155, 0.5207, 0.041], ["O", 0.5674, 0.3063, 0.3293], ["O", 0.8695, 0.5866, 0.8415], ["O", 0.6571, 0.993, 0.5706], ["O", 0.0964, 0.4266, 0.73], ["Si", 0.4452, 0.6213, 0.4551], ["Si", 0.0693, 0.4751, 0.3405], ["O", 0.1697, 0.932, 0.1757], ["O", 0.106, 0.3537, 0.3953], ["Si", 0.0506, 0.2109, 0.1152], ["O", 0.5159, 0.8878, 0.9398], ["O", 0.0714, 0.1304, 0.2222]]}, "notes_on_the_results": {"known_limit": "Against 12 measured cases on GaN and SiC, ten of this method's conduction edges were within about 0.8 eV, as often high as low. MgO's was about 3 eV too low, and that of an oxide of Al and Ti 1.5 eV too high. So a change in the barrier for electrons between insulators was no better than predicting none. "}, "run_times": ["r²SCAN and HSE06 on the channel's crystal in our DFT code (4 atoms): 11 s on 16 vCPUs (Intel Xeon).", "melt, quench and vibrations of the glass with PET-MAD, 6 runs (116 atoms): 2,391 to 2,605 s each on 4 vCPUs (AMD EPYC).", "r²SCAN relaxation of the glass in our DFT code, 6 runs (116 atoms): 122 to 390 s each on 16 vCPUs (AMD EPYC, Intel Xeon).", "levels of the glass in our DFT code, once with HSE06 and twice with dielectric-dependent PBE0, 6 runs (116 atoms): 245 to 318 s each on 16 vCPUs (AMD EPYC, Intel Xeon).", "melt and quench of the insulator on the channel with PET-MAD, 10 runs (299 atoms): 760 to 2,266 s each on 16 vCPUs (AMD EPYC, Intel Xeon).", "r²SCAN relaxation of the stack in our DFT code, 10 runs (389 atoms): 322 to 597 s each on 16 vCPUs (AMD EPYC, Intel Xeon)."]}